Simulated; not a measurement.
{"formula": "SrMgAg4In2", "space_group": "R-3m", "property": "plasma frequency and Fermi velocity", "method": {"name": "r²SCAN", "program": "The DFT code and BoltzTraP2 26.3.1", "known_error": "In our tests on 28 metals, its plasma frequencies missed the measured ones by 13% in the median and were mostly too high, most of all in the magnets Fe and FeSn, at 1.7 and 2.6 times the measured."}, "notes": ["BoltzTraP2 interpolated the bands from 319 irreducible k-points. The sums over the Fermi surface are at 300 K, without spin–orbit coupling. The plasma frequency is Drude's, unscreened. All electrons are taken to have one mean free path λ, which isn't calculated. Correlations that make electrons heavier are left out."], "structure": {"cell": {"a": 4.73, "c": 27.615}, "sites": [["Sr", "3a", 0, 0, 0], ["Mg", "3b", 0, 0, 0.5], ["Ag", "6c", 0, 0, 0.1348], ["Ag", "6c", 0, 0, 0.4024], ["In", "6c", 0, 0, 0.2433]], "relaxed_in": "r²SCAN", "starting_structure": "a calculated one from the Alexandria database"}, "values": {"plasma_frequency_eV": 5.82, "rms_fermi_velocity_1e5_m_per_s": 9.2, "resistivity_times_mean_free_path_1e-16_ohm_m2": 14.0, "lowest_plasma_frequency_eV": 4.49, "highest_plasma_frequency_eV": 6.38, "resistivity_times_mean_free_path_along_best_axis_1e-16_ohm_m2": 12.0, "resistivity_times_mean_free_path_along_worst_axis_1e-16_ohm_m2": 20.8}, "ground_state": {"method": "r²SCAN", "program": "dft", "energy_above_hull_meV_per_atom": 83, "magnetic_order": "none"}, "notes_on_the_results": {"notes": ["The plasma frequency is 6.38 eV in the ab plane and 4.49 along c, with a root mean square of 5.82. On their own k-mesh, these sums have 0.34 states per eV and atom at the Fermi level.", "The resistivity times λ is 12.0 × 10⁻¹⁶ Ω m² in the ab plane and 20.8 along c, with a harmonic mean of 14.0."]}, "run_times": {"this_property": ["r²SCAN single point with band energies (8 atoms, 338 k-points, bands at 50 k-points): 15 s on 4 vCPUs (AMD EPYC).", "r²SCAN single point with band energies, 4 runs (8 atoms, 338 k-points): from 12 s (bands at 144 k-points) to 20 s (bands at 320 k-points) on 16 vCPUs, summing to 63 s.", "BoltzTraP2, band interpolation and Boltzmann transport, 3 runs (8 atoms, 6 bands): from 11 s (50 irreducible k-points) to 14 s (319 irreducible k-points) on 4 vCPUs (AMD EPYC), summing to 36 s.", "Together these used 20 vCPU-minutes."]}}